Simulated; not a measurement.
{"formula": "La3InO6", "space_group": "Cmc2_1", "property": "point defect", "of": {"defect": "interstitial H"}, "method": {"name": "r²SCAN supercell at one k-point, searched from several starting structures in PBEsol, corrected for its size, and set against HSE06's band edges", "program": "VASP 6.6.1, with our DFT code for the band edges and the permittivity, and pydefect 0.10.1 for the correction", "known_error": "Hydrogen's levels were 0.07 eV from measured ones on average in eight semiconductors, though in wide gaps it came out deep where a shallow state is also seen; formation energies were 0.5 eV off for Schottky and Frenkel pairs, nearly all in halides, and a like calculation of neutral oxygen vacancies was 0.8 eV off."}, "notes": ["Charges from +1 to −1 were calculated, in a supercell of 60 atoms whose images lie 9.6 Å apart. There, at one mean-value k-point, away from Γ, VASP relaxed eleven defect structures with PBEsol, and then, with r²SCAN, the best at each charge that the defect held. A relaxation stops, often at its first step in the second functional, once it is predicted to gain under 4 meV more in the first or 8 meV in the second, and that gain is counted. One that runs out of steps may have up to 50 meV left. The size correction (after Kumagai and Oba) uses a static permittivity of 17.3 to 18.4 by axis.", "Only its likeliest places were calculated, so a lower one may have been missed. Only the nearest neighbours are listed, so longer bonds may be left out. HSE06 often makes so wide a gap too narrow, by a few tenths of an eV or, in the widest, by over 2 eV, so levels may lie further from one edge or both than is given, and one just inside the true gap may be missed. The edges' error also passes into the formation energies of charged states, and of those with a shallow or localised carrier.", "The remaining notes are on the crystal's structure and ground state.", "The gap in r²SCAN is typically 20 to 30% too narrow, by our tests."], "values": {"host_band_gap_eV": 4.28, "stable_charges": [1, -1], "transition_levels": [{"charges": "+1/-1", "above_valence_band_eV": 3.15, "below_conduction_band_eV": 1.13}], "formation_energy_with_fermi_level_at_valence_band_top_eV": {"+1": -1.92, "-1": 4.39}, "formation_energy_with_fermi_level_in_mid_gap_eV": 0.22, "growth_for_these_energies": {"favours_the_defect": "most", "chemical_potentials_from_elements_at_0_K_eV": {"H": -0.71}, "in_equilibrium_with": ["H₂ gas at 1000 K and 1 bar"]}}, "structure": {"cell": {"a": 9.466, "b": 11.902, "c": 5.842}, "sites": [["La", "4a", 0, 0.1034, 0], ["La", "8b", 0.1958, 0.3934, 0.0432], ["In", "4a", 0, 0.314, 0.5678], ["O", "4a", 0, 0.2823, 0.2256], ["O", "4a", 0, 0.4681, 0.734], ["O", "8b", 0.1594, 0.0135, 0.2732], ["O", "8b", 0.1595, 0.2365, 0.7569]], "relaxed_in": "r²SCAN", "starting_structure": "a calculated one from the Alexandria database"}, "ground_state": {"method": "r²SCAN", "program": "our DFT code", "energy_above_hull_meV_per_atom": 29, "magnetic_order": "none"}, "notes_on_the_results": {"notes": ["Aligned by the mean electrostatic potential, HSE06's valence-band top lies 0.68 eV below r²SCAN's, and its conduction-band bottom 0.30 eV above r²SCAN's, whose gap is 3.30 eV with the supercell's settings. Unless it is said below, a deep level stays put while those edges move, so its depth changes by that edge's shift.", "The level (+1/−1) takes more than one electron at once (negative U), and there the charge 0 lies 0.41 eV higher with its electron self-trapped (and its self-interaction taken out).", "At a charge of +1, it has 2 O at 1.17 to 1.25 Å. At a charge of −1, it has 1 In at 1.83 Å and 2 La at 2.39 to 2.45 Å.", "The following capture's numbers are only for information, and aren't settled, since one of its two states is never stable. At a charge of 0 the defect can capture a hole from the valence-band top, which frees 3.56 eV. The atoms then move, by 3.9 amu^½ Å in mass-weighted distance, and give 1.29 eV to phonons, so the emission peaks at 2.28 eV. Of that relaxation, 0.31 eV is the correction for the cell's size, mostly for the ions' polarisation beyond it. The motion and its forces are only those within the cell. By the forces that set off that motion, the phonons' mean energy is 53 meV, and so the Huang–Rhys factor is 24. That makes the band 0.61 eV wide at half its height in the cold, and 0.70 eV at 300 K. The two states' parabolas cross 1.0 eV up, which is the classical barrier to capture without light. Any error in HSE06's gap passes into these energies. This capture is at the level (+1/0), 3.56 eV above the valence-band top and 0.72 eV below the conduction-band bottom. That isn't among the levels above, since the state at a charge of 0 misses being stable by 0.41 eV where it comes nearest. In that state the electron traps itself. 39% of its orbital is on one In, with 33% in all on three O nearby. The In's 4 bonds to O, of 2.02 to 2.11 Å, lengthen by between 0.07 and 0.28 Å. The In moves 0.19 Å relative to those neighbours. Another bond of 1.17 Å, between one H and one O, lengthens by 0.37 Å.", "With the Fermi level at the valence-band top, the formation energy is 1.65 eV at a charge of 0. By these runs that charge is never stable.", "H₂ is taken as no richer than at 1000 K and 1 bar, and all else is at 0 K. Steam and hydrogen's other gaseous compounds are counted only as solids at 0 K, so in a crystal that hydrogen reduces easily the true formation energy is higher. With the Fermi level less than 1.92 eV above the valence-band top its energy is below zero, so it would form until it had pushed the Fermi level back."]}, "run_times": {"this_property": ["Our DFT code, r²SCAN single point (20 atoms, 32 k-points): 20 s on 4 vCPUs (Intel Xeon Platinum 8488C).", "Our DFT code, HSE06 single point with band energies (20 atoms, 16 k-points, bands at 2 k-points): 47 s on 16 vCPUs (AMD EPYC 9R45).", "Our DFT code, r²SCAN single point with band energies (20 atoms, 54 k-points, bands at 4 k-points): 64 s on 4 vCPUs (AMD EPYC 7R43).", "Our DFT code, r²SCAN DFPT Γ-point phonons, permittivity and Born charges with their ground state (20 atoms, 32 k-points, further k-points of its own for the field's response): 1.7 min on 16 vCPUs (AMD EPYC).", "pydefect, finite-size charge corrections, 19 runs: 2 to 5 s each on 4 vCPUs, summing to 62 s.", "Its runs, timed or not, include those on the perfect crystal, and any on an element, but not those behind its hull of competing phases."]}}